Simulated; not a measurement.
{"formula": "SnTe3O8", "space_group": "Ia-3", "property": "point defect", "of": {"defect": "Sn vacancy"}, "method": {"name": "r²SCAN supercell at one k-point, searched from several starting structures in PBEsol, corrected for its size, and set against HSE06's band edges", "program": "VASP 6.6.1, with our DFT code for the band edges and the permittivity, and pydefect 0.10.1 for the correction"}, "notes": ["The band edges are HSE06's, by our DFT code, 4.7 eV apart. Aligned by the mean electrostatic potential, HSE06's valence-band top lies 0.57 eV below r²SCAN's, and its conduction-band bottom 0.26 eV above r²SCAN's, whose gap is 3.82 eV with the supercell's settings. These values leave out spin–orbit coupling, which narrows the ground state's gap by 0.05 eV. Unless it is said below, a deep level stays put while those edges move, so its depth changes by that edge's shift.", "Only the nearest neighbours are listed, so longer bonds may be left out.", "The remaining notes are on the crystal's structure and ground state.", "The gap in r²SCAN is typically 20 to 30% too narrow, by our tests."], "caution": "Some of these results are doubtful; see the notes after them.", "structure": {"cell": {"a": 11.256}, "sites": [["Sn", "8a", 0, 0, 0], ["Te", "24d", 0.2024, 0, 0.25], ["O", "16c", 0.1662, 0.1662, 0.1662], ["O", "48e", 0.0674, 0.1391, 0.5966]], "relaxed_in": "r²SCAN", "starting_structure": "a measured one from the Crystallography Open Database"}, "values": {"stable_charges": null, "transition_levels": null, "formation_energy_with_fermi_level_at_valence_band_top_eV": null, "formation_energy_with_fermi_level_in_mid_gap_eV": null}, "ground_state": {"method": "r²SCAN", "program": "our DFT code", "energy_above_hull_meV_per_atom": 0, "magnetic_order": "none"}, "notes_on_the_results": {"notes": ["Charges from +2 to −4 were calculated, in a supercell of 48 atoms whose images lie 9.7 Å apart. There, at one mean-value k-point, away from Γ, VASP relaxed 39 defect structures with PBEsol, and then, with r²SCAN, the best at each charge that the defect held. A relaxation stops, often at its first step in the second functional, once it is predicted to gain under 4 meV more in the first or 8 meV in the second, and that gain is counted. One that runs out of steps may have up to 50 meV left. The size correction (after Kumagai and Oba) uses a static permittivity of 64.", "The defect's levels aren't settled, since at a charge of +2 and +1 the whole cell rearranged. Started from the same rearrangement, the perfect supercell gains nothing that matters in PBEsol, so the rearrangement is the defect's own, and reaches too far for this cell.", "The study goes on without counting those runs of the defect, so none of the numbers below is settled. That leaves no calculated state at a charge of +2, though one there may be stable. It may lie far lower, so any formation energy below may be far too high, and any charge beyond those that were calculated is a guess. As the Fermi level rises through the gap, the defect's charge goes from +1 to 0, then −4. (+1/0) lies 1.04 eV above the valence-band top and 3.62 eV below the conduction-band bottom. (0/−4) lies 1.52 eV above the valence-band top and 3.14 eV below the conduction-band bottom. It takes more than one electron at once (negative U), and there the charge −1 lies 0.45 eV higher, −2 lies 0.32 eV higher and −3 lies 0.10 eV higher with its hole self-trapped (and its self-interaction taken out).", "At a charge of −4, its 6 nearest O (at first 2.05 Å away) move about 0.2 Å outwards. At a charge of 0, one O atom nearby moves 2.1 Å, into the empty site, and then has 2 O at 1.43 to 1.46 Å. At a charge of +1, with one unpaired electron and 69% of the atoms' spin on two O, one O atom nearby moves 2.7 Å, into the empty site, and then has 2 O at 1.37 to 1.46 Å.", "Formation energy, not settled: 3.56 eV with the Fermi level in mid-gap (5.77 eV at the valence-band top and −5.74 eV at the conduction-band bottom), under the conditions of growth that favour the defect most, with a chemical potential, counted from the element at 0 K, of −3.59 eV for Sn, in equilibrium with O₂ gas at 1000 K and 1 bar and solid TeO₂ from our own calculations. Under the conditions that favour it least, it costs 1.22 eV more. Where the energy is below zero, the defect would form until it had moved the Fermi level.", "At a charge of 0 the defect can capture an electron from the conduction-band bottom, which frees 2.68 eV. Its luminescence isn't settled, since its levels aren't, so these numbers are only for information. The atoms then rearrange, by 21.7 amu^½ Å in mass-weighted distance, and give 2.58 eV to phonons, so the emission peaks at 0.10 eV. Of that relaxation, 0.44 eV is the correction for the cell's size, mostly for the ions' polarisation beyond it. The motion and its forces are only those within the cell. An atom moves by 1.5 Å or more, so that distance is too long if a like site lies nearer. By the forces that set off that motion, the phonons' mean energy is 14 meV, and so the Huang–Rhys factor is 178. That makes the band 0.46 eV wide at half its height in the cold, and 0.87 eV at 300 K. The two states' parabolas cross 0.00 eV up, which is the classical barrier to capture without light. Any error in HSE06's gap passes into these energies. This capture is at the level (0/−1), 1.97 eV above the valence-band top and 2.68 eV below the conduction-band bottom. That isn't among the levels above, since the state at a charge of −1 misses being stable by 0.45 eV where it comes nearest. In that state, with one unpaired electron and 90% of the atoms' spin on two O, one O atom nearby moves 1.9 Å, and then has 1 O at 1.35 Å.", "At a charge of +2, +1, 0, −1 and −2 at least one starting structure didn't settle, or rearranged the whole cell, and is left out. At a charge of −2 or above, the vacancy's holes can bond the anions around it in many ways. So further starting structures brought those anions together, or moved one towards the empty site. The most promising new structures, if any, were also relaxed in r²SCAN, and count where it finds them clearly lower. A still lower one isn't ruled out.", "These further numbers aren't settled. States at a charge of +2 and +1 aren't counted, since the whole cell rearranged. If they are counted, then by r²SCAN's own states, at +2, +1, 0, −1, −2, −3 and −4, without the trapped one, (+2/+1) lies 0.60 eV above the valence-band top, and (+1/0) lies 1.35 eV above the valence-band top."], "on_the_method": {"known_error": "This sort of defect wasn't checked systematically, but donors' levels deeper than 0.1 eV were 0.4 eV from measured ones on average, and anion vacancies' 0.6 eV; formation energies were 0.5 eV off for Schottky and Frenkel pairs, nearly all in halides, and a like calculation of neutral oxygen vacancies was 0.8 eV off."}}, "run_times": {"this_property": ["Our DFT code, r²SCAN single point (48 atoms, 3×3×3 k-mesh): 22 s on 4 vCPUs (Intel Xeon).", "Our DFT code, HSE06 single point (48 atoms, 2×2×2 k-mesh): 2.0 min on 16 vCPUs (Intel Xeon).", "Our DFT code, r²SCAN single point with band energies (48 atoms, 3×3×3 k-mesh, bands at 4 k-points): 21 s on 16 vCPUs (AMD EPYC).", "Our DFT code, r²SCAN DFPT Γ-point phonons, permittivity and Born charges with their ground state (48 atoms, 3×3×3 k-mesh, further k-points of its own for the field's response): 3.2 min on 16 vCPUs (AMD EPYC).", "pydefect, finite-size charge corrections, 46 runs: 1 to 4 s each on 4 vCPUs (AMD EPYC), summing to 1.7 min.", "Its runs, timed or not, include those on the perfect crystal, and any on an element, but not those behind its hull of competing phases."]}}